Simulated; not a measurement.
{"film": "organosilicate glass (SiCOH) with CH₂ as a quarter of its bridges", "guest": "Mg", "charge": "0", "method": "Plane-wave PAW DFT in our DFT code, at Γ, in fixed periodic cells with one added atom of the guest. Many starts were proposed by a learned potential, and r²SCAN found every structure here, with a cutoff of 330 eV, coarse grids and a held total spin. Energies are single points at those structures, with a free spin and the program's search for lower electronic states, in r²SCAN, r²SCAN+rVV10 and PBEsol at 570 eV, and in HSE06 and DD-PBE0 at 510 eV. (The cutoffs are smooth, and the program's warnings quote their upper ends, 10% higher.) Another method may prefer another site, spin or path than r²SCAN's. DD-PBE0 is PBE0 with 1/ε∞ of exact exchange, here 0.44. A full shell with a wide gap was tested for a magnetic state only in r²SCAN. There is no spin–orbit coupling, and no thermal or zero-point term. A cell's highest filled and lowest empty Kohn–Sham levels are given where they lie at the guest, shifted for its images, which can put them outside the gap.", "cells": "The film is modelled by 5 periodic cells, with no surface, which were chosen from 12 for a low energy and a wide gap. Each was built from chosen groups, with no dangling bond, by Wooten, Winer and Weaire's bond switching on our own rough springs, at a chosen 1.75 g/cm³, so its chemistry is assumed, and a deposited film has more defects. The learned potential PET-MAD-S 1.6 then relaxed each, with or without a brief anneal, and kept whichever of 50 or more local disturbances lowered it, and r²SCAN+rVV10 relaxed it to zero stress. This record uses 3 of them.", "check_against_measurements": "This film and charge haven't been checked. In the method's main check, which it missed, singly charged ions' barriers in SiO₂ and As₂Se₃ were about a quarter too low. Six looser comparisons were from 56% too low to 31% too high, and four disputed or doubtful measurements were missed by factors of 2 to 9.", "known_errors": "Cells' barriers scatter by a median 21% of their mean. A missed chain leaves a barrier too high, and a missed site too low. Searched twice as hard from another seed, 11 barriers under 2.8 eV moved by a mean of 7% (37% at worst). Higher ones are usually too high: 11 moved by a mean of 12% (39% at worst), mostly downwards. The RPA, at r²SCAN's structures, differed from 113 full shells' barriers by a mean of 4%, and VASP's r²SCAN from 14 barriers by 1%. In cells four times as large, 9 barriers at charge +1 moved by a mean of 1.4%, and 3 other saddles weren't found again. Real films have rarer and deeper traps, and other defects, than a few small cells do.", "film_alone": {"atoms_in_a_cell": {"Si": 32, "C": 16, "O": 48, "H": 32}, "density_g_per_cm3": 1.85, "r²SCAN_permittivity_at_Γ_as_a_median_of_three_cells": {"static": 3.51, "optical": 2.25}, "gap_at_Γ_eV": {"r²SCAN": 5.6, "r²SCAN+rVV10": 5.43, "PBEsol": 5.04, "HSE06": 6.34, "DD-PBE0": 8.67}}, "definitions": "A cell's barrier is the highest top on the lowest chain of hops found that takes the guest from its lowest site to a site at least 10 Å away, and counts from the lowest site. The search, in r²SCAN, pulled the guest from the low sites in many directions, ran elastic bands between some of them, converged the saddles that mattered, and relaxed to both sides of each. The other methods were run only at the first site and r²SCAN's one or two highest tops, so they can miss their own highest. It's that atom's own barrier, with no field and no other defect. The charge is the whole cell's, and the barrier has no correction for its images. The film's strain energy is that of its atoms as they stand, with the guest taken away, over the untouched film. Its lasting change compares the last site with the first, each emptied and relaxed. Two of the film's atoms count as bonded up to 0.33 Å over their covalent radii's sum, unless both are Si, Ge, B or P and they share two or more N, O or C neighbours. A bond is listed as broken or made only if their distance also changes by over 0.5 Å, and a metal's contacts with metals, Si or Ge aren't listed.", "this_charge's_mean_energy_over_the_stablest_at_mid-gap_eV": {"r²SCAN": 0.0, "HSE06": 0.0}, "mean_barrier_eV": {"r²SCAN": 2.35, "r²SCAN+rVV10": 2.35, "PBEsol": 2.23, "HSE06": 2.34, "DD-PBE0": 2.45}, "methods_spread_percent_of_r²SCAN's": 9, "methods_agree_on_the_cells'_order": true, "rates": {"about": "log₁₀ of the rate a second of such a move, from each method's mean barrier, with an assumed prefactor of 10¹³ a second, no field, and the film and the charge unchanged. An error of 0.2 eV is 1.5 powers of ten at 400 °C.", "100 °C": {"r²SCAN": -18.7, "r²SCAN+rVV10": -18.7, "PBEsol": -17.1, "HSE06": -18.6, "DD-PBE0": -20.1, "r²SCAN's_slowest_and_fastest_cells": [-21.7, -14.2]}, "400 °C": {"r²SCAN": -4.6, "r²SCAN+rVV10": -4.6, "PBEsol": -3.7, "HSE06": -4.5, "DD-PBE0": -5.3, "r²SCAN's_slowest_and_fastest_cells": [-6.2, -2.1]}}, "by_cell": {"cell 1": {"search": "4 paths that a learned potential proposed, 192 pulls (4 of them drawing together atoms of the film that had lost a bond) and 14 bands met 99 sites and 20 converged saddles, in 9,627 force calls, of which the last 3,726 gained little or nothing.", "barrier_eV": {"r²SCAN": 2.45, "r²SCAN+rVV10": 2.46, "PBEsol": 2.31, "HSE06": 2.42, "DD-PBE0": 2.55}, "r²SCAN": {"lowest_site": {"film's_bonds_changed": {"broken": {"C–H": 1}}, "neighbours_Å": "H 1.73, O 2.11, C 2.17, O 2.28", "guest's_Bader_charge_e": 1.67, "cell's_moment_μB": 0, "highest_filled_level": {"over_the_film's_valence_edge_eV": 1.52, "share_on_the_guest": 0.08}, "film's_strain_energy_eV": 5.25, "atoms_within_3.6_Å_of_the_guest_xyz": "H -1.20 -1.07 -0.63; O -0.67 1.38 1.45; C 1.35 1.24 -1.16; O 0.90 -1.55 1.41; H 2.22 0.58 -1.34; H 1.48 -2.06 -1.48; Si 0.32 1.38 2.81; Si 0.56 1.41 -2.77; O 1.85 1.20 2.34; Si -2.31 1.66 1.61; O -2.91 1.49 0.12; O -0.03 -0.01 -3.34; Si 0.31 -1.56 2.97; H -3.05 -1.18 -0.91; Si 1.95 -2.72 0.81; Si 2.07 2.73 -0.40; O -0.09 -0.07 3.45; C 1.58 -3.03 -0.98"}, "highest_top": {"distance_from_the_lowest_site_Å": 3.7, "film's_bonds_changed_since_then": "none", "neighbours_Å": "H 1.69, O 2.10, O 2.23, O 2.60, O 2.63", "guest's_Bader_charge_e": 1.68, "cell's_moment_μB": 0, "film's_strain_energy_eV": 6.08, "atoms_within_3.6_Å_of_the_guest_xyz": "H -0.57 -0.43 -1.54; O -0.29 0.85 1.90; O 1.47 1.63 0.34; O -2.43 0.76 0.54; O 2.48 -0.64 0.58; H 1.44 0.14 -2.27; Si 2.76 0.75 -0.28; Si 1.00 1.92 1.91; Si -1.94 0.61 2.09; C 2.44 0.55 -2.08; O -2.09 -0.95 2.48; O 1.59 -2.81 -1.05"}, "hops": [{"top_eV": 2.45, "neighbours_at_the_top_Å": "H 1.69, O 2.10, O 2.23, O 2.60, O 2.63", "next_site_eV": 1.89, "neighbours_there_Å": "H 1.69, O 2.09, O 2.19, O 2.19", "guest_moves_Å": 5.1, "film's_largest_move_Å": 3.2, "lesser_sites_passed": 1}, {"top_eV": 2.05, "neighbours_at_the_top_Å": "H 1.69, O 2.04, O 2.15, O 2.66", "next_site_eV": 0.3, "neighbours_there_Å": "H 1.80, O 2.00, O 2.17, C 2.20, O 2.20", "guest_moves_Å": 5.0, "film's_largest_move_Å": 4.7, "lesser_sites_passed": 3}, {"top_eV": 0.72, "neighbours_at_the_top_Å": "O 1.95, O 2.00, C 2.18, O 2.21", "next_site_eV": 0.41, "neighbours_there_Å": "O 1.87, O 2.03, C 2.17, O 2.46", "guest_moves_Å": 1.0, "film's_largest_move_Å": 1.5}], "film's_bonds_changed_at_the_end": {"broken": {"Si–O": 1}, "made": {"Si–H": 1}}, "lasting_change_in_the_film_eV": 3.55}}, "cell 2": {"search": "5 paths that a learned potential proposed, 181 pulls (21 of them drawing together atoms of the film that had lost a bond) and 9 bands met 122 sites and 22 converged saddles, in 10,784 force calls, of which the last 3,901 gained little or nothing.", "barrier_eV": {"r²SCAN": 2.57, "r²SCAN+rVV10": 2.57, "PBEsol": 2.43, "HSE06": 2.55, "DD-PBE0": 2.7}, "r²SCAN": {"lowest_site": {"film's_bonds_changed": {"broken": {"C–H": 1}}, "neighbours_Å": "H 1.73, C 2.14, O 2.21, O 2.24, O 2.53", "guest's_Bader_charge_e": 1.67, "cell's_moment_μB": 0, "highest_filled_level": {"over_the_film's_valence_edge_eV": 1.38, "share_on_the_guest": 0.08}, "film's_strain_energy_eV": 5.13, "atoms_within_3.6_Å_of_the_guest_xyz": "H -1.06 -0.41 1.30; C 1.65 -0.58 -1.23; O -0.66 1.62 -1.36; O 0.79 1.99 0.68; O -0.87 -1.24 -2.02; H 1.98 0.36 -1.68; Si -0.06 2.86 -0.44; Si 0.71 -1.56 -2.42; Si 2.99 -1.47 -0.48; Si -2.47 -1.08 -2.05; H -0.45 -2.36 2.53; Si 2.19 2.23 1.59; O -3.12 -1.50 -0.63"}, "highest_top": {"distance_from_the_lowest_site_Å": 4.5, "film's_bonds_changed_since_then": "none", "neighbours_Å": "H 1.67, O 2.14, O 2.25, O 2.62", "guest's_Bader_charge_e": 1.67, "cell's_moment_μB": 0, "film's_strain_energy_eV": 6.1, "atoms_within_3.6_Å_of_the_guest_xyz": "H 0.78 -1.40 0.46; O -0.41 1.95 0.76; O -0.77 1.37 -1.61; Si 0.10 2.47 -0.75; O 1.56 1.90 -0.91; O -2.56 -1.16 1.16; Si -1.83 2.34 1.57; O -2.21 1.06 2.47; O 3.43 0.22 -0.82; O -1.39 -3.27 0.38"}, "hops": [{"top_eV": 0.65, "neighbours_at_the_top_Å": "H 1.71, O 2.11, C 2.18, O 2.54", "next_site_eV": 0.33, "neighbours_there_Å": "H 1.72, O 2.04, O 2.09, C 2.28", "guest_moves_Å": 3.0, "film's_largest_move_Å": 4.0}, {"top_eV": 2.57, "neighbours_at_the_top_Å": "H 1.67, O 2.14, O 2.25, O 2.62", "next_site_eV": 2.18, "neighbours_there_Å": "H 1.70, O 2.10, O 2.17, O 2.20", "guest_moves_Å": 4.8, "film's_largest_move_Å": 4.1, "lesser_sites_passed": 1}, {"top_eV": 2.48, "neighbours_at_the_top_Å": "H 1.70, O 1.98, O 2.03", "next_site_eV": 1.33, "neighbours_there_Å": "H 1.71, O 2.06, O 2.06, C 2.32", "guest_moves_Å": 4.7, "film's_largest_move_Å": 5.1, "lesser_sites_passed": 1}, {"top_eV": 2.03, "neighbours_at_the_top_Å": "H 1.68, C 2.08, O 2.13, H 2.25", "next_site_eV": 0.71, "neighbours_there_Å": "H 1.72, C 2.10, O 2.29, O 2.32", "guest_moves_Å": 4.3, "film's_largest_move_Å": 4.8, "lesser_sites_passed": 2}], "film's_bonds_changed_at_the_end": "none", "lasting_change_in_the_film_eV": 0.0}}, "cell 3": {"search": "195 pulls and 11 bands met 98 sites and 14 converged saddles, in 7,853 force calls, of which the last 3,771 gained little or nothing.", "barrier_eV": {"r²SCAN": 2.02, "r²SCAN+rVV10": 2.01, "PBEsol": 1.96, "HSE06": 2.05, "DD-PBE0": 2.11}, "r²SCAN": {"lowest_site": {"film's_bonds_changed": {"broken": {"C–H": 1}}, "neighbours_Å": "H 1.73, O 2.12, C 2.21, O 2.23", "guest's_Bader_charge_e": 1.67, "cell's_moment_μB": 0, "highest_filled_level": {"over_the_film's_valence_edge_eV": 1.32, "share_on_the_guest": 0.07}, "film's_strain_energy_eV": 4.92, "atoms_within_3.6_Å_of_the_guest_xyz": "H -0.34 1.61 0.52; O -0.39 -0.10 -2.09; C 1.91 -0.73 -0.84; O -0.73 -1.15 1.77; H 2.62 0.06 -0.59; Si 1.18 -0.63 -2.50; H -0.06 2.44 -1.61; H 1.73 1.96 1.76; Si 0.62 -1.80 2.53; Si -1.51 0.96 -2.66; O 1.47 -2.51 1.37; Si 2.33 -2.30 -0.07; Si -2.28 -0.83 2.29; O -2.80 0.80 -1.69; O 1.36 -0.55 3.24"}, "highest_top": {"distance_from_the_lowest_site_Å": 8.6, "film's_bonds_changed_since_then": "none", "neighbours_Å": "H 1.69, O 2.07, O 2.15, O 2.36, O 2.49", "guest's_Bader_charge_e": 1.71, "cell's_moment_μB": 0, "film's_strain_energy_eV": 6.17, "atoms_within_3.6_Å_of_the_guest_xyz": "H 0.96 1.39 -0.08; O -1.82 0.60 -0.78; O 0.41 -1.15 1.77; O 1.95 -1.32 -0.11; O -1.97 -0.89 1.23; Si 2.04 -1.15 1.54; Si -2.87 -0.48 -0.06; Si -1.05 -1.59 2.39; H 1.83 1.15 2.26; Si -1.72 1.81 -1.97; C 2.69 0.51 2.02; O -0.84 1.20 -3.14; O -1.14 3.11 -1.22; Si 3.19 -1.00 -1.15"}, "hops": [{"top_eV": 0.8, "neighbours_at_the_top_Å": "H 1.70, O 2.23, C 2.25, O 2.38, O 2.41", "next_site_eV": 0.5, "neighbours_there_Å": "H 1.72, O 2.18, O 2.21, C 2.36, O 2.50", "guest_moves_Å": 1.9, "film's_largest_move_Å": 4.3, "lesser_sites_passed": 1}, {"top_eV": 1.8, "neighbours_at_the_top_Å": "H 1.67, O 2.01, O 2.11, O 2.14, O 2.48", "next_site_eV": 1.2, "neighbours_there_Å": "H 1.70, O 2.07, O 2.12, O 2.34", "guest_moves_Å": 4.9, "film's_largest_move_Å": 7.0, "lesser_sites_passed": 2}, {"top_eV": 2.02, "neighbours_at_the_top_Å": "H 1.69, O 2.07, O 2.15, O 2.36, O 2.49", "next_site_eV": 1.26, "neighbours_there_Å": "H 1.69, O 2.03, O 2.05, O 2.17", "guest_moves_Å": 4.8, "film's_largest_move_Å": 2.0, "lesser_sites_passed": 2}], "film's_bonds_changed_at_the_end": "none", "lasting_change_in_the_film_eV": 2.95}}}, "doubts": ["Some of these results are doubtful; see the notes after them."], "notes_on_the_results": {"doubts": ["At the highest top in cell 1, in r²SCAN, r²SCAN+rVV10, PBEsol and HSE06, an electron lies in the film, away from the guest.", "In cell 1 the guest leaves the film damaged, so a lower way probably exists, which may be a collective one.", "At the highest top in cell 2, in r²SCAN, r²SCAN+rVV10 and PBEsol, an electron lies in the film, away from the guest.", "At the highest top in cell 3, in r²SCAN, r²SCAN+rVV10, PBEsol and HSE06, an electron lies in the film, away from the guest.", "In cell 3 the guest leaves the film damaged, so a lower way probably exists, which may be a collective one."]}, "run_times": ["further relaxations at one charge, in r²SCAN at the searches' cutoff, in our DFT code, 3 runs (129 atoms): 820 to 1,727 s each on 8 vCPUs (AMD EPYC, AMD EPYC 9755, Intel Xeon).", "a stretch of the search for hops, in r²SCAN at the searches' cutoff, in our DFT code, 10 runs (129 atoms): 473 to 7,901 s each on 16 vCPUs (AMD EPYC, Intel Xeon).", "searches for saddles and their ends with a learned potential, and not DFT, 4 runs (129 atoms): 465 to 1,067 s each on one shared H100.", "saddles from proposed paths, in r²SCAN at the searches' cutoff, in our DFT code, 2 runs (129 atoms): 1,279 to 2,161 s each on 8 vCPUs (AMD EPYC, Intel Xeon).", "single points in r²SCAN, with the search for lower states, in our DFT code, 9 runs (128 to 129 atoms): 90 to 664 s each on 8 vCPUs (AMD EPYC, Intel Xeon).", "single points in r²SCAN, then r²SCAN+rVV10, then PBEsol, with the search for lower states, in our DFT code, 7 runs (129 atoms): 104 to 282 s each on 8 vCPUs (AMD EPYC, Intel Xeon).", "single points in HSE06, then DD-PBE0, with the search for lower states, in our DFT code, 6 runs (129 atoms): 125 to 279 s each on 16 vCPUs (AMD EPYC, Intel Xeon).", "single points in HSE06, then DD-PBE0, with the search for lower states, in our DFT code (129 atoms): 15 s on one H100.", "relaxations of the film with the guest taken out, in r²SCAN at the searches' cutoff, in our DFT code, 3 runs (128 atoms): 249 to 432 s each on 4 vCPUs (AMD EPYC)."]}